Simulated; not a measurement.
{"formula": "La2H4Se", "space_group": "R-3m", "property": "relaxed structure and formation energy", "method": {"name": "r²SCAN", "program": "dft", "known_error": "On compounds other than oxides and halides in our tests, it missed measured formation enthalpies by 0.06 eV per atom and volumes by 1.6% on average. Its competing phases and elements may have used any of our builds. Put on one zero, their energies agreed within 0.13 meV per atom in nine of ten, but about one magnetic run in fifty ended in another state."}, "notes": ["A learned potential took the relaxation's first steps, and DFT finished it. No distortion of lower symmetry was looked for, except any that an order of spins or orbitals brings, so the crystal may be unstable against one.", "The hull is built from a list of measured and predicted phases of these elements, in the same method. Most of those were relaxed by a learned potential and then loosely by DFT, which in a few left the potential's cell as it was.", "The formation energy leaves out zero-point energy, which matters with so much hydrogen.", "A label such as H1 counts that element's sites, in the structure's order.", "The formation energy is relative to double hcp La, H₂ molecules and trigonal Se.", "Our list of phases has no other structure of this formula, so none was compared.", "The gap in r²SCAN is typically 20 to 30% too narrow, by our tests."], "structure": {"cell": {"a": 4.054, "c": 22.741}, "sites": [["La", "6c", 0, 0, 0.2431], ["H", "6c", 0, 0, 0.1361], ["H", "6c", 0, 0, 0.4328], ["Se", "3a", 0, 0, 0]], "relaxed_in": "r²SCAN", "before_relaxation": {"source": "a calculated one, made by putting other elements into a structure from the Materials Project or the Crystallography Open Database and relaxing it with the learned potential PET-OMat", "space_group": "R-3m", "cell": {"a": 4.057, "c": 22.623}, "sites": [["La", "6c", 0, 0, 0.2434], ["H", "6c", 0, 0, 0.1356], ["H", "6c", 0, 0, 0.4323], ["Se", "3a", 0, 0, 0]]}}, "values": {"formation_energy_eV_per_atom": -1.163, "energy_above_hull_meV_per_atom": 0, "cohesive_energy_eV_per_atom": 3.98, "band_gap_eV": 2.5, "gap_is_direct": true, "least_direct_gap_eV": 2.5, "density_g_per_cm3": 5.55, "volume_Å3_per_atom": 15.42, "magnetic_order": "none", "dimensions_of_bonding": 3, "is_polar": false, "nearest_neighbours_Å": {"La–H": 2.35, "H–Se": 3.1}, "neighbours": {"La": "7 H (3 at 2.35, 1 at 2.43 and 3 at 2.56 Å) and 3 Se at 3.11 Å", "H1": "4 La (1 at 2.43 and 3 at 2.56 Å)", "H2": "3 La at 2.35 Å", "Se": "2 H at 3.10 Å and 6 La at 3.11 Å"}, "lowest_mixture_of_other_formulas": [{"formula": "LaH3", "space_group": "P6_3cm", "share_of_atoms": 0.571, "formation_energy_eV_per_atom": -0.683, "structure_is_by_analogy": true}, {"formula": "LaHSe", "space_group": "P6_3/mmc", "share_of_atoms": 0.429, "formation_energy_eV_per_atom": -1.759, "structure_is_by_analogy": true}], "energy_above_that_mixture_meV_per_atom": -19}, "notes_on_the_results": {"notes": ["Through its 7 H and 3 Se, La shares faces with 6 La, edges with 6 La, and corners with 3 La.", "The relaxed crystal is itself among the listed phases, one from Alexandria.", "No moments survive from a start with parallel spins.", "The band gap is direct, at Γ."]}, "run_times": {"relaxation_and_ground_state": ["The learned potential PET-MAD, first guess at the structure, which DFT may not use (7 atoms): 12 s on 4 vCPUs (AMD EPYC).", "r²SCAN single point, 2 runs (7 atoms): 6 s (392 k-points) and 8 s (100 k-points, spin-polarised) on 4 vCPUs.", "r²SCAN relaxation (7 atoms, 100 k-points, 5 steps): 6 s on 4 vCPUs (Intel Xeon).", "r²SCAN single point with band energies, 3 runs (7 atoms, 100 k-points): from 4 s (bands at 10 k-points) to 6 s (bands at 8 k-points) on 4 vCPUs, summing to 16 s.", "Together these used 3.2 vCPU-minutes."]}}